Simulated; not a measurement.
{"formula": "NiGaCr4S8", "space_group": "F-43m", "property": "phonon spectrum", "method": {"name": "harmonic phonons by finite displacements in r²SCAN", "program": "The DFT code for the forces and phonopy 4.13 for the interpolation, with our own scripts for the force constants and sums", "known_error": "In our tests of r²SCAN on magnetic insulators, mostly with a U, the highest optical frequency at Γ, without any longitudinal shift, was typically 1% from the measured one and at worst 35% (17 crystals), and the entropy, which lacks the spins' part, up to 22% too low (4)."}, "notes": ["The force constants are from frozen waves at 4 distinct wavevectors, on a superlattice that is at least 13 Å across.", "Its magnetic state has less symmetry than its space group, as has any distortion that comes with it, which can split modes, and where it makes two kinds of one named point, the softer is listed.", "The LO–TO splitting is from Born charges and ε∞ found by perturbation theory with PBEsol+U, on the crystal as relaxed in PBEsol+U, with a U of 2.8 eV on Cr and 6.2 eV on Ni, so the longitudinal modes and the highest frequency are less sure than the rest.", "The optical frequencies at Γ are without the shift of the longitudinal modes.", "The sums over the modes are given whether or not the crystal survives to each temperature, and leave out anharmonicity, thermal expansion and the spins' part.", "An instability between the calculated wavevectors could be missed, as could a weak one to a uniform strain.", "The Debye temperature is that of a Debye spectrum with the same mean frequency, and can lie far from the usual one, which rests on the sound waves.", "The dispersion's lines are in the reciprocal axes of the conventional cell, and run from Γ up to the wave that doubles the primitive cell. A point with * is interpolated, which is least sure for the lowest branches, and can make a real mode imaginary. At ζ = 0 the longitudinal modes have their shift for that direction. The moments make some equivalent directions unlike. Each line is only one of those, and its indices don't say which.", "The remaining notes are on the crystal's structure and ground state.", "r²SCAN's large moments can open a gap in a chalcogenide or pnictide of Fe, Co or Ni that is really a metal, as FeSe is, though a real gap may also be over twice as wide.", "r²SCAN can choose the wrong magnetic order, or give one to a crystal that really has none."], "caution": "The crystal's structure or ground state is in some doubt; see the notes after the results.", "structure": {"cell": {"a": 9.891}, "sites": [["Ni", "4a", 0, 0, 0], ["Ga", "4c", 0.25, 0.25, 0.25], ["Cr", "16e", 0.6306, 0.6306, 0.6306], ["S", "16e", 0.384, 0.384, 0.384], ["S", "16e", 0.87, 0.87, 0.87]], "relaxed_in": "r²SCAN", "starting_structure": "a guess, made by putting other elements into another crystal's structure, and relaxing or resizing it with learned potentials"}, "values": {"has_imaginary_modes": false, "highest_frequency_cm-1": 407, "optical_frequencies_at_gamma_cm-1": [127, 127, 131, 140, 144, 144, 144, 148, 148, 195, 211, 242, 242, 242, 245, 245, 253, 257, 257, 274, 299, 301, 301, 312, 312, 312, 314, 320, 329, 329, 332, 354, 354, 355, 382, 391, 391, 397, 400], "highest_longitudinal_frequency_at_gamma_cm-1": 403, "frequencies_at_zone_boundary_cm-1": {"L": [80, 84, 103, 103, 124, 126, 138, 146, 152, 167, 172, 176, 185, 199, 203, 221, 227, 253, 255, 257, 261, 268, 276, 294, 297, 301, 302, 305, 312, 319, 319, 330, 335, 336, 351, 356, 366, 382, 382, 385, 391, 407], "X": [84, 99, 108, 117, 129, 142, 144, 148, 172, 174, 176, 177, 185, 195, 197, 207, 209, 212, 257, 258, 266, 279, 281, 291, 300, 301, 304, 309, 312, 314, 319, 331, 339, 345, 352, 353, 361, 386, 386, 387, 390, 390]}, "dispersion_cm-1": {"(ζ, 0, 0)": {"ζ = 0": [0, 0, 0, 127, 127, 131, 140, 144, 144, 145, 149, 149, 195, 211, 242, 242, 242, 245, 245, 253, 257, 257, 274, 299, 301, 304, 312, 312, 312, 314, 320, 329, 332, 340, 354, 355, 362, 382, 391, 394, 397, 400], "ζ = 1/2*": [54, 59, 101, 122, 127, 133, 133, 142, 144, 156, 156, 164, 195, 209, 225, 226, 228, 243, 253, 254, 258, 264, 271, 296, 301, 307, 311, 311, 313, 313, 315, 330, 335, 340, 352, 355, 363, 383, 388, 389, 396, 399], "ζ = 1": [84, 99, 108, 117, 129, 142, 144, 148, 172, 174, 176, 177, 185, 195, 197, 207, 209, 212, 257, 258, 266, 279, 281, 291, 300, 301, 304, 309, 312, 314, 319, 331, 339, 345, 352, 353, 361, 386, 386, 387, 390, 390]}, "(ζ, ζ, 0)": {"ζ = 0": [0, 0, 0, 127, 127, 131, 140, 144, 144, 145, 149, 149, 195, 211, 242, 242, 242, 245, 245, 253, 257, 257, 274, 299, 301, 304, 312, 312, 312, 314, 320, 329, 332, 340, 354, 355, 362, 382, 391, 394, 397, 400], "ζ = 1/2*": [78, 78, 112, 117, 125, 134, 135, 141, 149, 151, 158, 187, 196, 207, 208, 212, 220, 248, 254, 256, 267, 268, 272, 294, 297, 303, 304, 312, 314, 317, 317, 328, 331, 342, 354, 356, 361, 381, 383, 389, 392, 402], "ζ = 1": [94, 94, 111, 111, 127, 139, 144, 144, 169, 169, 170, 172, 173, 175, 209, 209, 231, 243, 253, 256, 277, 277, 287, 287, 292, 292, 304, 312, 312, 317, 318, 327, 327, 352, 352, 355, 360, 383, 383, 384, 388, 395]}, "(ζ, ζ, ζ)": {"ζ = 0": [0, 0, 0, 127, 127, 131, 141, 144, 144, 145, 149, 149, 195, 211, 242, 242, 242, 245, 245, 253, 257, 257, 274, 299, 301, 303, 312, 312, 312, 314, 320, 329, 331, 339, 354, 354, 365, 382, 391, 393, 397, 401], "ζ = 1/4*": [48, 49, 89, 122, 123, 128, 133, 141, 142, 151, 161, 162, 199, 206, 228, 232, 235, 248, 252, 254, 262, 263, 267, 296, 299, 306, 308, 308, 311, 316, 318, 330, 333, 338, 353, 355, 366, 382, 386, 389, 394, 404], "ζ = 1/2": [80, 84, 103, 103, 124, 126, 138, 146, 152, 167, 172, 176, 185, 199, 203, 221, 227, 253, 255, 257, 261, 268, 276, 294, 297, 301, 302, 305, 312, 319, 319, 330, 335, 336, 351, 356, 366, 382, 382, 385, 391, 407]}}, "density_of_states": {"bin_width_cm-1": 25, "percent_of_modes": [0, 0, 1, 3, 6, 11, 5, 6, 6, 4, 10, 7, 13, 7, 7, 10, 2]}, "mean_frequency_cm-1": 253, "mean_frequency_by_element_cm-1": {"Ni": 169, "Ga": 180, "Cr": 232, "S": 284}, "debye_temperature_of_the_mean_frequency_K": 486, "widest_gap_cm-1": 9, "branch_groups": [{"branches": 31, "range_cm-1": [0, 321], "kinetic_energy_percent": {"S": 51, "Cr": 31}}, {"branches": 6, "range_cm-1": [327, 371], "kinetic_energy_percent": {"S": 71, "Cr": 23}}, {"branches": 5, "range_cm-1": [380, 407], "kinetic_energy_percent": {"S": 78, "Cr": 17}}], "zero_point_energy_meV_per_atom": 47.1, "vibrational_free_energy_meV_per_atom": {"50 K": 47, "100 K": 45, "200 K": 34, "298 K": 14, "600 K": -88, "1000 K": -282}, "vibrational_entropy_J_per_K_mol_atoms": {"50 K": 1.2, "100 K": 5.5, "200 K": 15.7, "298 K": 23.8, "600 K": 40.0, "1000 K": 52.5}, "isochoric_heat_capacity_J_per_K_mol_atoms": {"50 K": 3.1, "100 K": 10.2, "200 K": 18.8, "298 K": 21.8, "600 K": 24.1, "1000 K": 24.6}, "isochoric_specific_heat_at_298_K_J_per_g_K": 0.514, "mean_on_site_force_constant_N_per_m": {"Ni": 115, "Ga": 164, "Cr": 190, "S": 166}, "rms_displacement_along_one_axis_at_298_K_Å": {"Ni": 0.085, "Ga": 0.078, "Cr": 0.074, "S": 0.076}, "rms_displacement_along_one_axis_at_0_K_Å": {"Ni": 0.045, "Ga": 0.04, "Cr": 0.041, "S": 0.047}}, "ground_state": {"method": "r²SCAN", "program": "dft", "energy_above_hull_meV_per_atom": 0, "magnetic_order": "antiferromagnetic"}, "notes_on_the_results": {"notes": ["The zone's boundary is listed only where a wave doubles the cell. The softest mode there has 41% of its kinetic energy on S, 39% on Cr and 15% on Ni, and moves the atoms mostly across the wavevector.", "The forces are those of its calculated antiferromagnetic order at 0 K.", "The remaining notes are on the crystal's structure and ground state.", "In its magnetic order, a distortion strains the crystal by up to 2.0% and shifts atoms by up to 0.08 Å, which is averaged out in the structure that is given."]}, "run_times": {"this_property": ["r²SCAN single point, 60 runs (spin-polarised): from 28 s to 2.5 min (both of those: 28 atoms, 108 k-points) on 16 vCPUs (AMD EPYC), summing to 1.7 h.", "PBEsol+U single point, 2 runs (28 atoms, 36 k-points, spin-polarised): 21 to 26 s each on 4 vCPUs (AMD EPYC).", "PBEsol+U single point, 2 runs (28 atoms, spin-polarised): 20 s (96 k-points) and 25 s (128 k-points) on 16 vCPUs (AMD EPYC).", "PBEsol+U search for the lowest filling of the orbitals (28 atoms, 8 k-points, spin-polarised, light settings): 86 s on 4 vCPUs (AMD EPYC).", "PBEsol+U relaxation (28 atoms, 36 k-points, spin-polarised, 6 steps): 21 s on 16 vCPUs (AMD EPYC).", "PBEsol+U single point with band energies, 2 runs (28 atoms, 96 k-points, spin-polarised): 22 s (bands at 6 k-points) and 32 s (bands at 40 k-points) on 16 vCPUs (AMD EPYC).", "PBEsol+U DFPT permittivity and Born charges with their ground state (28 atoms, 64 k-points, 240-point k-mesh for the field's response in a reduced basis, spin-polarised): 11 min on 32 vCPUs (Intel Xeon).", "phonopy, phonon spectrum and thermal properties from given force constants (14 atoms): 5 s on 4 vCPUs (AMD EPYC).", "phonopy, phonon density of states from given force constants (14 atoms): 3 s on 4 vCPUs (AMD EPYC).", "phonopy, phonon dispersion from given force constants (14 atoms): 2 s on 4 vCPUs (AMD EPYC).", "Together these used 33 vCPU-hours."]}}